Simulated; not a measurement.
{"formula": "CsTlW2O8", "space_group": "P-3m1", "property": "spin–orbit splittings at the band edges", "method": {"name": "r²SCAN with spin–orbit coupling", "program": "dft", "known_error": "In our tests on 11 semiconductors with no atom heavier than tellurium, r²SCAN's split-off energies were typically 5% under the measured ones (in Carrier and Wei, arXiv:cond-mat/0403409), while its gaps are usually too narrow, and its spin splittings have had only one test against measurement (Sakano et al., arXiv:1205.3005)."}, "notes": ["The bands, and so the gap, were made self-consistent with spin–orbit coupling, with no atom moved.", "The crystal has an inversion, which with time reversal keeps every level twofold, so no band's spins are split.", "The remaining notes are on the crystal's structure and ground state.", "In a wide-gap oxide of Ti, V, Nb, Ta, Mo or W, the gap in r²SCAN is typically 0 to 15% below the measured edge of absorption, by our tests."], "values": {"r²SCAN_gap_without_the_coupling_eV": 3.8, "r²SCAN_gap_with_the_coupling_eV": 3.81, "valence_top_at": "M", "conduction_bottom_at": "A", "valence_spin_splitting_meV": 0, "valence_spin_splitting_coefficient_α_eV_Å": 0, "conduction_spin_splitting_meV": 0, "conduction_spin_splitting_coefficient_α_eV_Å": 0}, "structure": {"cell": {"a": 5.98, "c": 8.172}, "sites": [["Cs", "1a", 0, 0, 0], ["Tl", "1b", 0, 0, 0.5], ["W", "2d", "1/3", "2/3", 0.2678], ["O", "2d", "1/3", "2/3", 0.0553], ["O", "6i", 0.1689, 0.8311, 0.3345]], "relaxed_in": "r²SCAN", "starting_structure": "a calculated one from the Open Quantum Materials Database"}, "ground_state": {"method": "r²SCAN", "program": "dft", "energy_above_hull_meV_per_atom": 66, "magnetic_order": "none"}, "notes_on_the_results": {"notes": ["Without the coupling, neither edge is a threefold level that lies clear of the other bands, so no split-off energy is given."]}, "run_times": {"this_property": ["r²SCAN+SOC single point with band energies (12 atoms, 36 k-points, with a search for the band edges over many further k-points): 9 s on 16 vCPUs (AMD EPYC)."]}}